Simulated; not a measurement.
{"formula": "CoMoO3(SeO3)·H2O", "space_group": "P-1", "property": "effective masses", "method": {"name": "r²SCAN+U without spin–orbit coupling or phonons, as the bare bands' conductivity masses, averaged over each edge's carriers at 300 K", "program": "The DFT code and BoltzTraP2 26.3.1"}, "notes": ["A carrier's mass is the harmonic mean over directions.", "The distance to the next band is the least at one k-point, among the states within 0.1 eV of the edge.", "The moments are held in their order, which a real crystal may have lost at 300 K. Another order, even of nearly the same energy, can halve or double a heavy mass.", "Values are capped at 50 mₑ. A heavier mass is only rough, and the interpolation's noise can make it far too light.", "These masses can depend strongly on the U, and with the same U two codes differed by a quarter in one of our tests. Real carriers in such a crystal may hop as small polarons, which are left out.", "The remaining notes are on the crystal's structure and ground state.", "In our tests on oxides, the gap in r²SCAN with a U missed measured ones by 0.5 eV on average, and was about as often too wide as too narrow.", "r²SCAN+U can choose the wrong magnetic order, or give one to a crystal that really has none."], "caution": "Some of these results are doubtful; see the notes after them.", "values": {"electron_mass_mₑ": 16, "electron_masses_by_direction_mₑ": {"at 13° from the normal to the bc plane": 8.4, "at 12° from b": 18, "at 6° from the normal to the ab plane": "over 50"}, "electron_density_of_states_mass_mₑ": 12, "effective_density_of_conduction_states_at_300_K_per_cm3": 9.9e+20, "distance_to_the_next_conduction_band_of_its_spin_eV": 0.01, "hole_mass_mₑ": 15, "hole_masses_by_direction_mₑ": {"at 11° from a": 6.9, "at 5° from [111]": 24, "at 25° from [01−1]": "over 50"}, "hole_density_of_states_mass_mₑ": 8.8, "effective_density_of_valence_states_at_300_K_per_cm3": 6.6e+20, "distance_to_the_next_valence_band_of_its_spin_eV": 0.01}, "structure": {"cell": {"a": 4.973, "b": 6.623, "c": 8.876, "alpha": 91.04, "beta": 97.75, "gamma": 110.07}, "sites": [["Co", "1a", 0, 0, 0], ["Co", "1h", 0.5, 0.5, 0.5], ["Mo", "2i", 0.2056, 0.9052, 0.6056], ["H", "2i", 0.384, 0.3644, 0.1366], ["H", "2i", 0.4624, 0.7411, 0.9809], ["Se", "2i", 0.1405, 0.6885, 0.2415], ["O", "2i", 0.1459, 0.9583, 0.7864], ["O", "2i", 0.1636, 0.1897, 0.5104], ["O", "2i", 0.2152, 0.7838, 0.0735], ["O", "2i", 0.2688, 0.6619, 0.6048], ["O", "2i", 0.3341, 0.5261, 0.2776], ["O", "2i", 0.3572, 0.2559, 0.0541], ["O", "2i", 0.3677, 0.9145, 0.3712]], "relaxed_in": "r²SCAN+U (U = 2.3 eV on Co and 2.7 eV on Mo)", "starting_structure": "a calculated one from the Materials Project"}, "ground_state": {"method": "r²SCAN+U", "program": "dft", "energy_above_hull_meV_per_atom": 0, "magnetic_order": "antiferromagnetic"}, "notes_on_the_results": {"notes": ["Electrons: 8.44 mₑ at 13° from the normal to the bc plane, 18.3 at 12° from b and 70 at 6° from the normal to the ab plane, with a harmonic mean of 16.0. Their density-of-states mass, with all bands and valleys, is 11.6 mₑ. At the edge's own wavevector, the next band of its spin lies 0.09 eV higher. Among the states within 0.1 eV of the edge, that vertical distance falls to about 0.01 eV.", "Holes: 6.92 mₑ at 11° from a, 23.7 at 5° from [111] and 63 at 25° from [01−1], with a harmonic mean of 14.8. Their density-of-states mass, with all bands and valleys, is 8.82 mₑ. At the edge's own wavevector, the next band of its spin lies 0.06 eV lower. Among the states within 0.1 eV of the edge, that vertical distance falls to about 0.01 eV.", "The magnetic cell is twice as large as the crystal's primitive cell. That folds the bands, so the next band can be the same one, brought from another wavevector."], "on_the_method": {"known_error": "We have no test on magnets or on bands as narrow as its electrons' and holes', whose masses depend strongly on the functional and the U, and whose real carriers often hop as small polarons."}}, "run_times": {"this_property": ["r²SCAN+U single point with band energies, 9 runs (48 atoms, 84 k-points, spin-polarised): from 62 s (bands at 1 k-point) to 4.2 min (bands at 160 k-points) on 16 vCPUs (AMD EPYC), summing to 24 min.", "BoltzTraP2, band interpolation and Boltzmann transport (48 atoms, 28 bands, 408 irreducible k-points): 9 s on 4 vCPUs (Intel Xeon).", "Together these used 6.4 vCPU-hours."]}}